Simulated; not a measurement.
{"step": "Rh(CH2CHCH2)(CO)2* → Rh(CH2CHCH)(CO)2* + H*", "covered_by": "CH3CH(CH2)CH3*, 2 in the cell, or 2.0 a nm²", "abbreviations": {"CH3CH(CH2)CH3": "isobutyl, C4H9"}, "face": "RhAl(110)", "about": "Part of a network of reactions for the thermal atomic layer deposition of RhAl on itself. The slab was cut from the crystal at rev-vdW-DF2's lattice (a = 2.990 Å), and is 6.4 Å thick, with its lowest 50% of atoms held and Al and Rh outermost. In rev-vdW-DF2 it had the lowest surface energy of 8 endings of 5 low-index faces that aren't polar, each in its smallest cell, at chemical potentials midway between those of the film's equilibria with its two neighbouring solids. In rev-vdW-DF2's tests of this slab with Cl, CO and an adatom, a finer k-mesh than the energies' moved an energy of adsorption by up to 0.04 eV (2.3%), a wider cell (where the site was the same) by 0.009 eV (0.5%), and more held layers by 0.06 eV (3.7%), where the percentages are of those energies' mean size.", "method": "Plane-wave PAW DFT in our DFT code. rev-vdW-DF2 made the structures and vibrations, from starts that learned potentials proposed, and r²SCAN+rVV10, optB88-vdW and RPBE are single points on those structures. optB88-vdW is close kin to rev-vdW-DF2, so their agreement shows little. RPBE has no dispersion, so it binds large fragments too weakly, to the slab and to each other. A star marks what is adsorbed. Energies are electronic, with no zero-point energy unless they say so. PET-MAD ran with D3 dispersion. The slab is Al32Rh32, with its lowest 32 atoms held, in a cell of 1.01 nm² by 25 Å, with a dipole correction. Its k-mesh is 2×2 shifted for structures and 3×3 for energies, which are extrapolated from a Gaussian smearing of 0.2 eV. Each energy had a search for lower electronic states. rev-vdW-DF2's also tested for a magnet, and the other methods have spin only where it found one. In a bond or a structure the slab's atoms are marked (s) and the layer's (l), and z is from the slab's highest atom under the layer alone. Atoms count as bonded within 1.22 times the sum of their covalent radii plus 0.1 Å, and hollows of different stacking aren't told apart. Wavenumbers are with the slab held still, so by the reduced mass the stretch of a bond to one of its atoms is too low, by up to about half where that atom is much the lighter. The layer is held still too, so the stretch of a heavy atom's bond to one of its light atoms can be several times too low. The layer's copies are spectators, and whatever the equation names is added to them. Every structure has that same count, which stay whole on the slab but are arranged anew, and its energy is taken against the layer alone, as its own search arranged it, which needn't be the lowest way. What is added can squeeze the spectators into the rest of a small cell, which can cost more than on a wide face at this coverage. Only a metal atom that is added, bare or in a complex, may bond to spectators, and not if one of its ligands is their like. Any other bond to one counts as another species, and so as another step. Whether such a layer would form, or last at a process's temperature, isn't tested here. Each reactant and product is at its lowest found, in a cell of its own with the whole layer. But Rh(CH2CHCH2)(CO)2* was sought by landing the free molecule, so a lower form may lie behind a barrier. A path may pass through such a form, and the values still count from the given one.", "the_layer_alone_in_rev-vdW-DF2": {"copies_by_their_bonds": {"C to 1 Rh": 2}}, "search": "The learned potential PET-MAD began 18 scans and 40 guesses with the bonds half made, tried tops in 64 further arrangements of the spectators, and refined the lowest. DFT tried 3 of its lowest paths, and a lower one may exist. Moves between sites, of the spectators too, are taken to be faster than the step.", "known_errors": ["Against 15 barriers of small molecules on Ru, Rh, Ir and NiAl, derived from measurements (three are those of functionals that match molecular beams, one of them RPBE), the mean absolute error was 0.41 eV (46% of the mean size) in rev-vdW-DF2, 0.50 (55%) in r²SCAN+rVV10, 0.35 (39%) in optB88-vdW and 0.16 (18%) in RPBE. On average rev-vdW-DF2 put the 7 from the gas 0.56 eV (77%) too low, the 5 splittings on the surface 0.29 eV (31%) too low and the 3 recombinations 0.28 eV (22%) too high. In rev-vdW-DF2, 29 differences between them of over 0.2 eV (0.87 on average) were 58% off, and 86% had the right sign. So rev-vdW-DF2 missed our pass mark (0.2 eV and 25%, with differences under 50% off and 85% right in sign). RPBE met it. Trends between faces are barely tested. No measured case had a halogen, a precursor or a large ligand, or was on Mo or a silicide.", "In all 26 whole reactions that were checked against tabulated enthalpies (of metal halides, carbonyls and RuO₄), all four methods put the way from the gaseous precursor to the film too far uphill, by a mean 1.6 to 1.9 eV a molecule (47% to 57% of the mean size). Their spread doesn't show this error, and how it's shared among the steps is unknown.", "That check is of clean faces. Among spectators only two values were checked, water's binding among O on Ru and CO's barrier to burning among O on Rh (with 0.44 of a layer, against the measured 0.5), and the mean absolute error was 0.18 eV (20% of the mean size) in rev-vdW-DF2, 0.33 (37%) in r²SCAN+rVV10, 0.18 (21%) in optB88-vdW and 0.27 (30%) in RPBE. These are too few for a pass.", "A lower arrangement may exist. A fragment that is no step's reactant has seldom had such a start.", "Of 161 random states and tops on covered faces, a search twice as long from another seed found one lower by over 0.1 eV for 29 (18%), by 1.12 eV at most, and only a higher one for 25. It found one for 1 of the 2 that had none.", "In 14 random cases with no spin in the narrower cells, VASP's r²SCAN+rVV10 gave the saddles' heights over their two ends within 0.008 eV of this program's on average (1.0% of their mean size), and 0.04 eV at worst."], "outcome": "The top is a saddle that was converged on DFT's forces, with a negative curvature along its mode. DFT relaxations from its two sides gave the structures before and after it. Those could stop at 0.05 eV/Å, so either may be a shelf and no true minimum.", "top_above_the_reactants_eV": {"covered": {"rev-vdW-DF2": 0.96, "r²SCAN+rVV10": 0.96, "optB88-vdW": 1.08, "RPBE": 0.97, "range": "0.12 eV, 12% of their mean size (0.12 eV without RPBE)"}, "clean": {"rev-vdW-DF2": 1.09, "r²SCAN+rVV10": 1.1, "optB88-vdW": 1.19, "RPBE": 1.35}}, "top_above_the_free_molecule_eV": {"covered": {"rev-vdW-DF2": -2.11, "r²SCAN+rVV10": -2.57, "optB88-vdW": -2.02, "RPBE": 0.12, "range": "2.69 eV, 158% of their mean size (0.55 eV without RPBE)", "signs": "differ, but only by RPBE's"}, "clean": {"rev-vdW-DF2": -1.87, "r²SCAN+rVV10": -2.23, "optB88-vdW": -1.7, "RPBE": -0.12}}, "rise_of_the_top_from_the_clean_face_eV": {"rev-vdW-DF2": -0.25, "r²SCAN+rVV10": -0.34, "optB88-vdW": -0.32, "RPBE": 0.25, "range": "0.59 eV, 203% of their mean size (0.09 eV without RPBE)", "signs": "differ, but only by RPBE's"}, "entrance": "PET-MAD pressed the molecule through the layer onto the slab and lifted it off in several ways, and DFT relaxed only the highest point of the lowest one or two, with the height of its centre held and springs that keep its bonds from stretching far, which can raise it. A point whose layer then moved by over 0.8 Å is passed over, so the easiest way in may be lower. It lay 6.9 Å from the slab, and at -0.11 eV against the free molecule in rev-vdW-DF2. So no clear barrier over the gas was seen, but the potential may hide one further in. The layer moved by up to 0.3 Å in that relaxation, so a point further in may lie higher.", "rates": {"about": "By transition-state theory, at kT/h over the highest in free energy of the top and the two sides, with no tunnelling, diffusion or count of equivalent paths. Where two fragments meet, a constant is per site, and is to be multiplied by both coverages. The adsorbate's atoms vibrate harmonically on a rigid slab, with imaginary modes and those under 50 cm⁻¹ raised to that, which understates the entropy of what is loosely bound. They leave out the layer's own vibrations and the entropy of its arrangements. The products apart have no energy here, so no rise to them is counted.", "°C": [200, 300, 400], "forward": {"rev-vdW-DF2_zero_point_change_to_the_top_eV": -0.18, "rev-vdW-DF2_prefactor_over_the_top_at_300_°C_per_s": "1.8e+13", "log10_rate_constant_per_s": {"rev-vdW-DF2": [4.8, 6.4, 7.5], "r²SCAN+rVV10": [4.8, 6.4, 7.5], "optB88-vdW": [3.6, 5.4, 6.6], "RPBE": [4.7, 6.3, 7.4], "range": [1.2, 1.0, 0.9], "range_without_RPBE": [1.2, 1.0, 0.9]}}, "from_the_gas": {"about": "Of an ideal gas that is trapped at every collision, and then either leaves or takes this step, on 15 sites a nm². It assumes a free way to where the path begins, which may be a ready hole in the layer, so the real chance may be orders of magnitude lower.", "collisions_per_site_and_s_at_10_Pa": [5700.0, 5200.0, 4800.0], "log10_chance_per_collision_if_the_way_in_is_free": {"rev-vdW-DF2": [0.0, 0.0, 0.0], "r²SCAN+rVV10": [0.0, 0.0, 0.0], "optB88-vdW": [0.0, 0.0, 0.0], "RPBE": [-6.4, -6.3, -6.2], "range": [6.4, 6.3, 6.2], "range_without_RPBE": [0.0, 0.0, 0.0]}}}, "in_rev-vdW-DF2": {"apart": {"Rh(CH2CHCH2)(CO)2*": "Rh to 2 Al and 2 Rh; C to 1 Rh (×3)"}, "along_the_path": {"before": {"eV_against_the_top_on_the_structures_mesh": -0.77, "parting_C7–H8_Å": 1.1, "bonded": "Rh to 1 Al and 2 Rh; C to 1 Rh (×3)"}, "top": {"eV_against_the_top_on_the_structures_mesh": 0.0, "parting_C7–H8_Å": 1.63, "bonded": "Rh to 1 Al and 2 Rh; C to 1 Rh (×3); H to 1 Rh"}, "after": {"eV_against_the_top_on_the_structures_mesh": -0.22, "parting_C7–H8_Å": 2.41, "bonded": "Rh to 1 Al and 2 Rh; C to 1 Rh (×3); H to 1 Rh"}}, "at_the_top": {"bonds_to_the_slab_Å": {"Rh1–Al(s)": [2.35], "Rh1–Rh(s)": [2.81, 2.83], "C7–Rh(s)": [2.15], "H8–Rh(s)": [1.63], "C10–Rh(s)": [1.98], "C12–Rh(s)": [2.01]}, "own_bonds_Å": {"Rh1–C2": 2.2, "Rh1–C5": 2.17, "C2–C5": 1.42, "Rh1–C7": 2.45, "C5–C7": 1.42, "Rh1–C10": 2.06, "C10–O11": 1.18, "Rh1–C12": 2.05, "C12–O13": 1.18}, "bader_charge_e": -1.05, "bader_charges_e": {"Rh1": -0.07, "C2": -0.14, "C5": -0.07, "C7": -0.25, "C10": 0.78, "O11": -1.12, "C12": 0.79, "O13": -1.11}, "work_function_eV": {"the_layer_alone": 4.48, "with_it": 4.3}, "wavenumbers_cm-1": "773i 73 77 93 113 120 167 169 204 213 228 344 354 357 366 372 384 413 418 457 479 554 693 831 877 934 959 1079 1216 1243 1369 1444 1772 1793 1819 2870 2994 3015 3085", "to_the_nearest_spectators_Å": ["O11–H(l) 2.42", "C10–H(l) 2.71"], "structure_Å": "Rh1 0.00 0.00 1.97; C2 0.86 -1.78 2.94; H3 1.03 -2.51 2.13; H4 0.36 -2.17 3.82; C5 1.74 -0.67 3.07; H6 1.80 -0.19 4.06; C7 2.45 -0.02 2.02; H8 3.67 -0.98 1.53; H9 2.93 0.90 2.39; C10 -0.17 2.05 1.99; O11 -0.16 2.69 2.98; C12 -1.99 -0.50 2.06; O13 -2.66 -0.63 3.03; Al(s) 0.62 -0.58 -0.22; Rh(s) -2.03 -0.48 0.06; Rh(s) -0.30 2.00 0.01; Rh(s) 3.15 -0.52 0.05; H(l) 1.97 3.71 2.43; H(l) -2.83 2.24 2.51"}}, "run_times": ["a search for a fragment's layers with the learned potential PET-MAD (168 atoms): 3,981 s on 16 vCPUs (AMD EPYC).", "anneals by molecular dynamics, and relaxations with a learned potential, and not DFT (90 atoms): 134 s on one shared H100.", "relaxations with a learned potential, and not DFT (90 atoms): 1 s on one shared H100.", "rev-vdW-DF2 relaxation of a slab in our DFT code, 5 runs (90 atoms): 82 to 334 s each on 16 vCPUs (AMD EPYC, Intel Xeon).", "rev-vdW-DF2 single point on a slab in our DFT code, with a search for lower electronic states, 3 runs (90 to 103 atoms): 20 to 289 s each on 16 vCPUs (AMD EPYC, Intel Xeon).", "a search for a fragment's poses with the learned potential PET-MAD (77 atoms): 790 s on 16 vCPUs (AMD EPYC).", "a search for a step's saddles with the learned potential PET-MAD, 2 runs (77 to 103 atoms): 624 to 805 s each on 16 vCPUs (AMD EPYC, Intel Xeon).", "a search for a fragment's poses among spectators with the learned potential PET-MAD (103 atoms): 873 s on 16 vCPUs (AMD EPYC).", "rev-vdW-DF2 search for a saddle and its ends in our DFT code, with the learned potential PET-MAD choosing the steps (103 atoms): 1,285 s on 16 vCPUs (Intel Xeon).", "r²SCAN+rVV10 single point on a slab in our DFT code, with a search for lower electronic states, 2 runs (90 to 103 atoms): 142 to 171 s each on 16 vCPUs (AMD EPYC, Intel Xeon).", "optB88-vdW single point on a slab in our DFT code, with a search for lower electronic states, 2 runs (90 to 103 atoms): 56 to 81 s each on 16 vCPUs (AMD EPYC, Intel Xeon).", "RPBE single point on a slab in our DFT code, with a search for lower electronic states, 2 runs (90 to 103 atoms): 44 to 46 s each on 16 vCPUs (AMD EPYC, Intel Xeon).", "rev-vdW-DF2 force constants of an adsorbate by finite differences in our DFT code, 3 runs (103 atoms): 341 to 404 s each on 16 vCPUs (AMD EPYC, Intel Xeon)."]}